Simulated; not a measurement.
{"formula": "Yb2Ni3B6", "space_group": "Cmmm", "property": "optical response and colour of a metal", "method": {"name": "r²SCAN", "program": "dft", "known_error": "In our tests on 21 metals, its reflectance near 633 nm missed the measured one by 4 percentage points in the median, but by 19 to 28 in copper, TiN and AuAl₂, and in an earlier test by 38 in VN."}, "notes": ["The spectrum is that of independent particles, without local fields or spin–orbit coupling. The free electrons' damping isn't calculated, but taken as 0.1 eV. The transitions between bands are smeared by 0.1 eV, and their lifetimes, which would smooth peaks and dips, are left out.", "A reflectance is a flat surface's at normal incidence, and the colour is that of its mirror reflection in daylight. They and ε are means over polarisations. The film is free-standing and has that mean ε, and the sunlight is AM1.5G. The sphere is far smaller than the wavelength, and a value for a range is a mean over photon energy.", "These are the figures of the magnetic order that is given, and can change much with that order. The plasma energy and colour can be far off if the moments are false. Correlation, which makes the electrons of a narrow f band heavier, is left out, so the real plasma energies are probably lower. r²SCAN misplaces the f levels of Yb, so the transitions from or to them are unreliable.", "The lowest plasmon is taken as the first energy at which ε₁ rises through zero with an ε₂ under 2, or under 5 if that zero is sharp. The strongest peak of energy loss can lie far higher. Over 8 eV ε₁ often grazes zero, so the plasmon can be many eV wide, and another zero could have counted. Its energy hasn't been tested against measurement.", "The remaining notes are on the crystal's structure and ground state.", "r²SCAN binds trivalent Yb too weakly, by about 0.6 eV for each Yb atom beyond its usual error, and divalent YbCl₂ by 0.4, in our tests against measurement. It also puts Yb's filled 4f levels too high, which narrows the gap of a compound of divalent Yb or closes it."], "caution": "The crystal's structure or ground state is in some doubt; see the notes after the results.", "structure": {"cell": {"a": 7.638, "b": 8.638, "c": 3.411}, "sites": [["Yb", "4i", 0, 0.2233, 0], ["Ni", "2c", 0.5, 0, 0.5], ["Ni", "4g", 0.2763, 0, 0], ["B", "4h", 0.1136, 0, 0.5], ["B", "8q", 0.2352, 0.35, 0.5]], "relaxed_in": "r²SCAN", "starting_structure": "a measured one from the Crystallography Open Database"}, "values": {"unscreened_plasma_energy_of_free_electrons_eV": 2.07, "least_unscreened_plasma_energy_over_polarisations_eV": 1.6, "polarisation_of_plasmon_and_onset": "along c", "lowest_plasmon_eV": 19.15, "interband_onset_eV": null, "reflectance_percent": {"450 nm": 52, "550 nm": 55, "633 nm": 60, "650 nm": 60}, "permittivity_at_633_nm": {"ε1": -6.1, "ε2": 20}, "interband_ε2": {"0.5 eV": 68, "0.75 eV": 50, "1 eV": 45, "1.25 eV": 36, "1.5 eV": 30, "2 eV": 19, "3 eV": 10, "5 eV": 5.2}, "plasmonic_quality_−ε1/ε2_at_633_nm": 0.3, "colour_CIELAB": {"L*": 80, "a*": 2, "b*": 4, "C*": 5}, "sunlight_absorbed_by_an_opaque_piece_percent": 40, "daylight_through_a_10_nm_film_percent": 26, "width_of_hyperbolic_range_eV": 0.0, "absorption_of_a_small_sphere_in_water_um2_per_um3": {"400 to 700 nm": 19, "700 to 1350 nm": 4.5}, "mean_interband_ε2_from_800_to_2500_nm": 44}, "ground_state": {"method": "r²SCAN", "program": "dft", "energy_above_hull_meV_per_atom": 15, "magnetic_order": "antiferromagnetic", "kind_of_order_is_decided_in_this_method": false}, "notes_on_the_results": {"notes": ["The free electrons' plasma energy is 2.07 eV (2.0 along a, 1.6 along b and 2.5 along c). The plasmon is given for light polarised along c, where the crystal conducts best. That polarisation's ε₁ first rises through zero at 0.60 eV, but with an ε₂ of 58 that is too damped to count as a plasmon. The lowest zero that is sharp, or has little loss, is the plasmon at 19.15 eV.", "For light polarised along c, the ε₂ of the transitions between bands is already over 1 at 0.3 eV, the lowest energy that is looked at, so no onset is given. A clear window, in which it stays under 1 just above the plasmon, is looked for only where the plasmon lies under 5 eV.", "At 633 nm, depending on the polarisation, it reflects 62% along a, 55% along b and 64% along c, a contrast of 10 points by the unrounded values.", "The absorption of a small sphere of it in water has no strong, clear peak between 0.5 and 5 eV, but rises to 58 μm² per μm³ by 5 eV. The sphere's plasmon needs ε₁ near −3.5 and a small ε₂.", "From 4.00 eV to 4.67 eV, ε₁ is negative for one polarisation and positive for another, and that is the widest of several such stretches. But to count as hyperbolic it has to be larger in size than ε₂ in both, and no such range is 0.05 eV wide. Within that stretch it comes nearest at 4.32 eV, where ε is 1.4 + 5.3i along a, −0.27 + 6.7i along b and −1.2 + 4.6i along c.", "The remaining notes are on the crystal's structure and ground state.", "The magnetic order is undecided, since the lowest states are too close to rank with confidence. DFT often gives a metal weak moments that the real one lacks, so this one's may not be real.", "Spin–orbit coupling takes the ground state's density of states at the Fermi level from 0.89 to 1.31 per eV per atom. So large a change may come from a sharp peak, and is then unreliable.", "Spin–orbit coupling takes the ground state's largest spin moment from 0.44 to 0.25 μB."]}, "run_times": {"this_property": ["r²SCAN single point with independent-particle optics (22 atoms, 392 k-points, 126 empty bands, spin-polarised): 2.1 h on 16 vCPUs (AMD EPYC)."]}}